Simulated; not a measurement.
{"formula": "CrRu6Ir2", "space_group": "C2/m", "property": "Mössbauer parameters", "of": {"nucleus": "193Ir"}, "method": {"name": "r²SCAN", "program": "dft", "known_error": "These runs use the DFT code's usual PAW data, as the ground state did."}, "notes": ["The hyperfine field rests on the calculated magnetic order, leaves out its orbital and dipolar parts, which can be as large, and isn't given as a value. It has hardly been tested at this nucleus, and may be several times off.", "Spin–orbit coupling is left out, which can move the gradients at and beside Ir. In our tests it moved some heavy elements' by next to nothing, and Bi's in Bi₂Se₃ by over half.", "The gradients are those of the magnetic state, whose order, uneven filling of the orbitals or slight distortion can give a site a gradient or an asymmetry that the structure's symmetry forbids.", "Where the asymmetry is near 1, the signs and Vzz's axis say little.", "The remaining notes are on the crystal's structure and ground state.", "r²SCAN puts the magnetic metals Cr, Fe and Co too low in energy beside many of their compounds, so one that has been made can seem unstable, most of all where that element is among its competing phases.", "r²SCAN can give a metal moments that are too large, or that the real one lacks, and can choose the wrong order."], "values": {"sites": {"Ir": {"isomer_shift_mm_per_s": 1.04, "quadrupole_splitting_mm_per_s": -0.59, "Vzz_1e21_V_per_m2": -3.44, "asymmetry": 0.86, "Vzz_axis": "at 27° to its shortest bond (to Cr)", "contact_hyperfine_field_T": null}}}, "structure": {"cell": {"a": 14.081, "b": 2.702, "c": 6.632, "beta": 103.51}, "sites": [["Cr", "2a", 0, 0, 0], ["Ru", "4i", 0.0739, 0, 0.6669], ["Ru", "4i", 0.2598, 0, 0.3355], ["Ru", "4i", 0.3293, 0, -0.0014], ["Ir", "4i", 0.4083, 0, 0.6672]], "relaxed_in": "r²SCAN", "starting_structure": "a calculated one from the Alexandria database"}, "ground_state": {"method": "r²SCAN", "program": "dft", "energy_above_hull_meV_per_atom": 62, "magnetic_order": "antiferromagnetic"}, "notes_on_the_results": {"notes": ["The parameters are for atoms at rest. Velocities are for the γ ray of 73 keV. The splitting has the sign of eQVzz, for the ground level's tabulated quadrupole moment Q of +751 mb (Stone, IAEA, INDC(NDS)-0833, 2021).", "At Ir, a coarser mesh of k-points changes the quadrupole splitting by 0.04 mm/s.", "At Ir the calculation gives a contact hyperfine field of size 0.5 T.", "By Löwdin's projections in the DFT code, Ir's d orbitals hold 7.83 electrons, and dxy + dx²−y² − (dxz + dyz)/2 − dz² is −0.05, with z along the axis of Vzz. These counts move charge from anions to cations, so they compare only between sites with like neighbours, and to about 0.03 electron. A positive imbalance makes Vzz more positive, but uneven p orbitals, which aren't counted, often outweigh it.", "The isomer shift is against Ir metal, from the density at the nucleus by a straight line that is fitted to the measured shifts of 7 sites. So few sites make the known error itself unsure, and five of them are complex ions, which we calculated in salts of our own choice."]}, "run_times": {"this_property": ["r²SCAN single point with electric field gradients (18 atoms, 832 k-points, spin-polarised): 5.2 min on 60 vCPUs (Intel Xeon).", "r²SCAN single point with electric field gradients on a coarser k-mesh as a check (18 atoms, 378 k-points, spin-polarised): 3.5 min on 16 vCPUs (Intel Xeon).", "r²SCAN single point (18 atoms, 378 k-points, spin-polarised): 2.9 min on 16 vCPUs (Intel Xeon).", "Together these used 6.9 vCPU-hours."]}}